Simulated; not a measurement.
{"formula": "Na3Li3MgBr8", "space_group": "R-3m", "property": "band gap", "method": {"name": "HSE06, without phonons or spin–orbit coupling, but for the values that name the coupling", "program": "dft"}, "notes": ["The change that spin–orbit coupling makes to the gap is from HSE06 made self-consistent with it."], "values": {"band_gap_eV": 5.69, "gap_type": "direct", "valence_top_at": "Γ", "conduction_bottom_at": "Γ", "least_direct_gap_eV": 5.69, "band_gap_with_spin_orbit_eV": 5.51, "least_direct_gap_with_spin_orbit_eV": 5.51}, "structure": {"cell": {"a": 7.891, "c": 20.053}, "sites": [["Na", "9d", 0.5, 0, 0.5], ["Li", "9e", 0.5, 0, 0], ["Mg", "3a", 0, 0, 0], ["Br", "6c", 0, 0, 0.2566], ["Br", "18h", 0.1631, 0.8369, 0.0751]], "relaxed_in": "r²SCAN+rVV10", "starting_structure": "a calculated one from the Alexandria database"}, "ground_state": {"method": "r²SCAN+rVV10", "program": "dft", "energy_above_hull_meV_per_atom": 8, "band_gap_eV": 5.21, "magnetic_order": "none"}, "notes_on_the_results": {"on_the_method": {"known_error": "In our tests on ten ionic halides to which it gave 4 to 6 eV, HSE06 was 1.1 to 2.6 eV narrower than the measured band gap."}}, "run_times": {"this_property": ["HSE06 single point with band energies (15 atoms, 16 k-points, bands at 2 k-points): 12 s on 16 vCPUs (Intel Xeon).", "r²SCAN+SOC single point with band energies (15 atoms, 16 k-points, with a search for the band edges over many further k-points): 9 s on 16 vCPUs (Intel Xeon).", "HSE06+SOC single point (15 atoms, 16 k-points): 42 s on 16 vCPUs (Intel Xeon).", "r²SCAN single point, 2 runs (15 atoms): 8 s (3×3×3 k-mesh) and 9 s (5×5×5 k-mesh) on 4 vCPUs (Intel Xeon).", "r²SCAN single point with band energies, 2 runs (15 atoms, 3×3×3 k-mesh): 9 s (bands at 38 k-points) and 9 s (bands at 3 k-points) on 4 vCPUs (Intel Xeon).", "Together these used 19 vCPU-minutes."]}}